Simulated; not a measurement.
{"formula": "MnRuRhGe", "space_group": "F-43m", "property": "magnetic moments under pressure", "method": {"name": "r²SCAN, from cells of slightly less and more volume with the shape and atoms relaxed, at 0 K", "program": "dft", "known_error": "In our tests of r²SCAN on three strongly magnetic metals, the net moment's fall with pressure was within 12% of the measured one in two of them, but three times too small in YFe₂, and in 29 crystals whose d ln m/d ln V was 1 or more, another meta-GGA found no magnetic order in half, and typically differed by a factor of two in the rest."}, "notes": ["The remaining notes are on the crystal's structure and ground state.", "r²SCAN can give a metal moments that are too large, or that the real one lacks, and can choose the wrong order."], "caution": "The crystal's structure or ground state is in some doubt; see the notes after the results.", "values": {"log_moment_slope_with_log_volume": 0.41, "hydrostatic_bulk_modulus_GPa": 220}, "structure": {"cell": {"a": 6.007}, "sites": [["Mn", "4a", 0, 0, 0], ["Ru", "4c", 0.25, 0.25, 0.25], ["Rh", "4d", 0.75, 0.75, 0.75], ["Ge", "4b", 0.5, 0.5, 0.5]], "relaxed_in": "r²SCAN", "starting_structure": "a calculated one from the Alexandria database"}, "ground_state": {"method": "r²SCAN", "program": "dft", "energy_above_hull_meV_per_atom": 13, "magnetic_order": "antiferromagnetic"}, "notes_on_the_results": {"notes": ["With 2% less and more volume (steps of 0.02 in ln V), and the shape and atoms relaxed, in the same magnetic order, the pressure changes by +4.61 and −4.17 GPa, which is a bulk modulus of 220 GPa.", "The integral of the spin density's size, which is 1.16 μB per atom, changes by −0.82% when squeezed and by +0.83% when stretched, so d ln m/d ln V is 0.41.", "The remaining notes are on the crystal's structure and ground state.", "In its magnetic order, a distortion strains the crystal by up to 0.3% and shifts atoms by up to 0.04 Å, which is averaged out in the structure that is given."]}, "run_times": {"this_property": ["r²SCAN relaxation in a fixed cell, 5 runs (16 atoms, 432 k-points, spin-polarised): from 30 s (1 step) to 65 s (4 steps) on 16 vCPUs (Intel Xeon), summing to 3.8 min."]}}